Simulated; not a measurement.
{"formula": "Hf2Pd3Pt3", "space_group": "Pmmm", "property": "electric field gradients and quadrupole couplings", "method": {"name": "r²SCAN", "program": "our DFT code", "known_error": "In our tests on 74 crystals, 83 quadrupole couplings of various elements lay typically 10% from the measured ones, and within 25% four times in five, though small ones can be far off."}, "notes": ["The gradients are for atoms at rest. Vzz is the tensor's principal value of largest size. A coupling is the size of eQVzz/h, for the isotope's tabulated quadrupole moment Q (Stone, IAEA, INDC(NDS)-0833, 2021). A site's number counts its element's sites in the structure's order.", "Spin–orbit coupling is left out, which can move the gradients at and beside Hf and Pt. In our tests it moved some heavy elements' by next to nothing, and Bi's in Bi₂Se₃ by over half."], "caution": "Some of these results are doubtful; see the notes after them.", "structure": {"cell": {"a": 3.993, "b": 4.018, "c": 7.94}, "sites": [["Hf", "2q", 0, 0, 0.2504], ["Pd", "1e", 0, 0.5, 0], ["Pd", "2t", 0.5, 0.5, 0.2491], ["Pt", "1b", 0.5, 0, 0], ["Pt", "1d", 0.5, 0, 0.5], ["Pt", "1g", 0, 0.5, 0.5]], "relaxed_in": "r²SCAN", "starting_structure": "a calculated one from the Open Quantum Materials Database"}, "values": {"sites": {"Hf": {"Vzz_1e21_V_per_m2": 3.43, "asymmetry": 1.0, "isotope": "177Hf", "quadrupole_coupling_size_MHz": 280, "highest_NQR_line_MHz": 53.5}, "Pd1": {"Vzz_1e21_V_per_m2": -7.91, "asymmetry": 0.19, "isotope": "105Pd", "quadrupole_coupling_size_MHz": 126, "highest_NQR_line_MHz": 37.6}, "Pd2": {"Vzz_1e21_V_per_m2": -7.03, "asymmetry": 0.1, "isotope": "105Pd", "quadrupole_coupling_size_MHz": 112, "highest_NQR_line_MHz": 33.6}, "Pt1": {"Vzz_1e21_V_per_m2": null}, "Pt2": {"Vzz_1e21_V_per_m2": null}, "Pt3": {"Vzz_1e21_V_per_m2": null}}}, "ground_state": {"method": "r²SCAN", "program": "our DFT code", "energy_above_hull_meV_per_atom": 0, "magnetic_order": "none"}, "notes_on_the_results": {"notes": ["In 10²¹ V/m², Vzz comes out as −15.7 (asymmetry 0.02) at Pt1, −12.1 (asymmetry 0.58) at Pt2 and −11.6 (asymmetry 0.62) at Pt3. That isn't given as a value, since this run lacks the harder PAW data that we use for that element.", "The gradient at Pd1 and Pd2 is what is left of large parts that cancel. In our repeats of gradients over 0.3 × 10²¹ V/m² that passed our other checks, our DFT code's and VASP's sizes differed by over a quarter at 3 of 36 sites of Pd and 12 of 55 of Pt.", "At Pd1 and Pd2, a coarser mesh of k-points may change the gradient by up to a quarter, or by 0.04 × 10²¹ V/m² where it is small.", "Where the asymmetry is near 1, Vzz's sign and axis say little."]}, "run_times": {"this_property": ["Our DFT code, r²SCAN single point with electric field gradients, 2 runs (8 atoms): 15 s (1,452 k-points) and 28 s (3,150 k-points) on 16 vCPUs (AMD EPYC)."]}}